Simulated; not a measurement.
{"formula": "Ca3GeO", "space_group": "Pnma", "property": "infrared spectrum", "method": {"name": "r²SCAN, from the harmonic vibrations at Γ and the Born charges", "program": "dft", "known_error": "In our tests of r²SCAN on 200 measured infrared and Raman lines of 41 crystals, half of the frequencies were within 1.6% and nine in ten within 7%, soft ones worst, but no intensity was compared with a measurement."}, "notes": ["By symmetry, the optical modes are 7Ag + 5B1g + 7B2g + 5B3g, seen in Raman spectra alone; 9B1u + 7B2u + 9B3u, seen in infrared spectra alone; and 8Au, seen in neither.", "The lines are at their harmonic, transverse frequencies. Stability away from Γ wasn't calculated. Intensities are areas, averaged over directions and for a mole of the formula as it's written. A relative one has the largest as 100, and is null where symmetry forbids the line. Brackets give the direction of the field that is absorbed. Only the main shares of the kinetic energy are given. A line with no motion named may still stretch bonds."], "caution": "Some of these results are doubtful; see the notes after them.", "values": {"infrared_active_lines": 25, "strongest_line_cm-1": 335, "its_intensity_km_per_mol": 716, "total_intensity_km_per_mol": 3643, "highest_polar_longitudinal_frequency_cm-1": 429, "lines": [{"frequency_cm-1": 27, "symmetry": "B2g", "relative_intensity": null, "raman_active": true, "kinetic_energy": "Ca 99%"}, {"frequency_cm-1": 31, "symmetry": "Ag", "relative_intensity": null, "raman_active": true, "kinetic_energy": "Ca 93%"}, {"frequency_cm-1": 32, "symmetry": "B1g", "relative_intensity": null, "raman_active": true, "kinetic_energy": "Ca 97%"}, {"frequency_cm-1": 59, "symmetry": "Ag", "relative_intensity": null, "raman_active": true, "kinetic_energy": "Ca 89%"}, {"frequency_cm-1": 85, "symmetry": "Au", "relative_intensity": null, "raman_active": false, "kinetic_energy": "Ge 52%, Ca 46%"}, {"frequency_cm-1": 103, "symmetry": "B2u (∥ b)", "relative_intensity": 3, "raman_active": false, "kinetic_energy": "Ca 91%"}, {"frequency_cm-1": 104, "symmetry": "B2g", "relative_intensity": null, "raman_active": true, "kinetic_energy": "Ge 93%"}, {"frequency_cm-1": 108, "symmetry": "Ag", "relative_intensity": null, "raman_active": true, "kinetic_energy": "Ge 81%, Ca 19%"}, {"frequency_cm-1": 112, "symmetry": "B1u (∥ c)", "relative_intensity": 11, "raman_active": false, "kinetic_energy": "Ge 80%, Ca 18%"}, {"frequency_cm-1": 112, "symmetry": "B3u (∥ a)", "relative_intensity": 37, "raman_active": false, "kinetic_energy": "Ge 73%, Ca 25%"}, {"frequency_cm-1": 118, "symmetry": "Au", "relative_intensity": null, "raman_active": false, "kinetic_energy": "Ca 65%, Ge 32%"}, {"frequency_cm-1": 124, "symmetry": "B3u (∥ a)", "relative_intensity": 12, "raman_active": false, "kinetic_energy": "Ca 53%, Ge 46%"}, {"frequency_cm-1": 124, "symmetry": "B3g", "relative_intensity": null, "raman_active": true, "kinetic_energy": "Ge 98%"}, {"frequency_cm-1": 126, "symmetry": "B2g", "relative_intensity": null, "raman_active": true, "kinetic_energy": "Ge 97%"}, {"frequency_cm-1": 126, "symmetry": "B2u (∥ b)", "relative_intensity": 50, "raman_active": false, "kinetic_energy": "Ge 60%, Ca 38%"}, {"frequency_cm-1": 128, "symmetry": "B1g", "relative_intensity": null, "raman_active": true, "kinetic_energy": "Ge 70%, Ca 30%"}, {"frequency_cm-1": 132, "symmetry": "B1u (∥ c)", "relative_intensity": 30, "raman_active": false, "kinetic_energy": "Ca 53%, Ge 46%"}, {"frequency_cm-1": 132, "symmetry": "Ag", "relative_intensity": null, "raman_active": true, "kinetic_energy": "Ge 98%"}, {"frequency_cm-1": 143, "symmetry": "B3u (∥ a)", "relative_intensity": 7, "raman_active": false, "kinetic_energy": "Ca 63%, Ge 37%"}, {"frequency_cm-1": 146, "symmetry": "B1u (∥ c)", "relative_intensity": 3, "raman_active": false, "kinetic_energy": "Ca 83%, Ge 16%"}, {"frequency_cm-1": 148, "symmetry": "Au", "relative_intensity": null, "raman_active": false, "kinetic_energy": "Ca 84%, Ge 16%"}, {"frequency_cm-1": 149, "symmetry": "B1u (∥ c)", "relative_intensity": 8, "raman_active": false, "kinetic_energy": "Ca 87%"}, {"frequency_cm-1": 151, "symmetry": "Ag", "relative_intensity": null, "raman_active": true, "kinetic_energy": "Ca 97%"}, {"frequency_cm-1": 153, "symmetry": "B3g", "relative_intensity": null, "raman_active": true, "kinetic_energy": "Ca 98%"}, {"frequency_cm-1": 161, "symmetry": "B1u (∥ c)", "relative_intensity": 0, "raman_active": false, "kinetic_energy": "Ca 91%"}, {"frequency_cm-1": 163, "symmetry": "B3u (∥ a)", "relative_intensity": 0, "raman_active": false, "kinetic_energy": "Ca 95%"}, {"frequency_cm-1": 163, "symmetry": "B1g", "relative_intensity": null, "raman_active": true, "kinetic_energy": "Ca 76%, Ge 24%"}, {"frequency_cm-1": 170, "symmetry": "B2g", "relative_intensity": null, "raman_active": true, "kinetic_energy": "Ca 92%"}, {"frequency_cm-1": 195, "symmetry": "B3g", "relative_intensity": null, "raman_active": true, "kinetic_energy": "Ca 100%", "motion": "stretches Ca–O"}, {"frequency_cm-1": 195, "symmetry": "B1g", "relative_intensity": null, "raman_active": true, "kinetic_energy": "Ca 100%", "motion": "stretches Ca–O"}, {"frequency_cm-1": 196, "symmetry": "Ag", "relative_intensity": null, "raman_active": true, "kinetic_energy": "Ca 100%", "motion": "stretches Ca–O"}, {"frequency_cm-1": 198, "symmetry": "B3u (∥ a)", "relative_intensity": 0, "raman_active": false, "kinetic_energy": "Ca 86%"}, {"frequency_cm-1": 213, "symmetry": "Au", "relative_intensity": null, "raman_active": false, "kinetic_energy": "Ca 82%, O 18%"}, {"frequency_cm-1": 221, "symmetry": "B2g", "relative_intensity": null, "raman_active": true, "kinetic_energy": "Ca 100%"}, {"frequency_cm-1": 222, "symmetry": "B3g", "relative_intensity": null, "raman_active": true, "kinetic_energy": "Ca 100%"}, {"frequency_cm-1": 227, "symmetry": "Ag", "relative_intensity": null, "raman_active": true, "kinetic_energy": "Ca 100%"}, {"frequency_cm-1": 245, "symmetry": "B2u (∥ b)", "relative_intensity": 0, "raman_active": false, "kinetic_energy": "Ca 91%"}, {"frequency_cm-1": 250, "symmetry": "Au", "relative_intensity": null, "raman_active": false, "kinetic_energy": "Ca 90%"}, {"frequency_cm-1": 254, "symmetry": "B2g", "relative_intensity": null, "raman_active": true, "kinetic_energy": "Ca 100%"}, {"frequency_cm-1": 262, "symmetry": "B3u (∥ a)", "relative_intensity": 13, "raman_active": false, "kinetic_energy": "Ca 93%"}, {"frequency_cm-1": 265, "symmetry": "B2u (∥ b)", "relative_intensity": 14, "raman_active": false, "kinetic_energy": "Ca 93%"}, {"frequency_cm-1": 268, "symmetry": "B1u (∥ c)", "relative_intensity": 16, "raman_active": false, "kinetic_energy": "Ca 93%"}, {"frequency_cm-1": 271, "symmetry": "B1g", "relative_intensity": null, "raman_active": true, "kinetic_energy": "Ca 97%", "motion": "stretches Ca–O"}, {"frequency_cm-1": 333, "symmetry": "B2g", "relative_intensity": null, "raman_active": true, "kinetic_energy": "Ca 100%", "motion": "stretches Ca–O"}, {"frequency_cm-1": 333, "symmetry": "B2u (∥ b)", "relative_intensity": 91, "raman_active": false, "kinetic_energy": "O 85%", "motion": "stretches Ca–O"}, {"frequency_cm-1": 334, "symmetry": "Au", "relative_intensity": null, "raman_active": false, "kinetic_energy": "O 82%, Ca 18%", "motion": "stretches Ca–O"}, {"frequency_cm-1": 335, "symmetry": "B3u (∥ a)", "relative_intensity": 100, "raman_active": false, "kinetic_energy": "O 85%", "motion": "stretches Ca–O"}, {"frequency_cm-1": 335, "symmetry": "B1u (∥ c)", "relative_intensity": 98, "raman_active": false, "kinetic_energy": "O 84%, Ca 15%", "motion": "stretches Ca–O"}, {"frequency_cm-1": 338, "symmetry": "Au", "relative_intensity": null, "raman_active": false, "kinetic_energy": "O 85%", "motion": "stretches Ca–O"}, {"frequency_cm-1": 339, "symmetry": "B2u (∥ b)", "relative_intensity": 7, "raman_active": false, "kinetic_energy": "O 86%", "motion": "stretches Ca–O"}, {"frequency_cm-1": 364, "symmetry": "B3g", "relative_intensity": null, "raman_active": true, "kinetic_energy": "Ca 100%", "motion": "stretches Ca–O"}, {"frequency_cm-1": 376, "symmetry": "B1u (∥ c)", "relative_intensity": 0, "raman_active": false, "kinetic_energy": "O 98%", "motion": "stretches Ca–O"}, {"frequency_cm-1": 378, "symmetry": "B3u (∥ a)", "relative_intensity": 1, "raman_active": false, "kinetic_energy": "O 97%", "motion": "stretches Ca–O"}, {"frequency_cm-1": 384, "symmetry": "B1u (∥ c)", "relative_intensity": 2, "raman_active": false, "kinetic_energy": "O 100%", "motion": "stretches Ca–O"}, {"frequency_cm-1": 384, "symmetry": "Au", "relative_intensity": null, "raman_active": false, "kinetic_energy": "O 100%", "motion": "stretches Ca–O"}, {"frequency_cm-1": 386, "symmetry": "B2u (∥ b)", "relative_intensity": 3, "raman_active": false, "kinetic_energy": "O 100%", "motion": "stretches Ca–O"}, {"frequency_cm-1": 429, "symmetry": "B3u (∥ a)", "relative_intensity": 0, "raman_active": false, "kinetic_energy": "O 90%", "motion": "stretches Ca–O"}]}, "structure": {"cell": {"a": 6.649, "b": 9.413, "c": 6.669}, "sites": [["Ca", "4c", 0.002, 0.25, 0.0384], ["Ca", "8d", 0.2353, 0.0195, 0.7353], ["Ge", "4c", 0.4934, 0.25, -0.0011], ["O", "4a", 0, 0, 0]], "relaxed_in": "r²SCAN", "starting_structure": "a measured one from the Crystallography Open Database"}, "ground_state": {"method": "r²SCAN", "program": "dft", "energy_above_hull_meV_per_atom": 0, "magnetic_order": "none"}, "notes_on_the_results": {"notes": ["The second strongest line, at 335 cm⁻¹, is 98% as strong as the strongest, so a small error could make them change places.", "The Born charges, as means over directions and each element's atoms, are 2.31 for Ca, −3.70 for Ge and −3.22 for O.", "The remaining notes are on the crystal's structure and ground state.", "In r²SCAN, a gap as narrow as this crystal's is often half the real one, or less."]}, "run_times": {"this_property": ["r²SCAN DFPT Γ-point phonons, permittivity and Born charges with their ground state (20 atoms, 96 k-points, 567-point k-mesh for the density and further k-points of its own for the field's response): 14 min on 16 vCPUs (AMD EPYC)."]}}